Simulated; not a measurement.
{"formula": "Sc5Ir6In", "space_group": "Immm", "property": "relaxed structure and formation energy", "method": {"name": "r²SCAN", "program": "our DFT code", "known_error": "On alloys and other crystals with few anions or none in our tests, it missed measured formation enthalpies by 0.05 eV per atom and volumes by 1.5% on average. Its competing phases and elements may have used any of our builds. Put on one zero, their energies agreed within 0.13 meV per atom in nine of ten, but about one magnetic run in fifty ended in another state."}, "notes": ["A learned potential took the relaxation's first steps, and DFT finished it. No distortion of lower symmetry was looked for, except any that an order of spins or orbitals brings, so the crystal may be unstable against one.", "The values with spin–orbit coupling rest on a further run, with no atom moved. All the others leave it out. In our tests on six compounds, our DFT code and VASP differed by 0.01 eV per atom on average in the coupling's effect on the formation energy.", "The hull is built from a list of measured and predicted phases of these elements, in the same method. Most of those were relaxed by a learned potential and then loosely by DFT, which in a few left the potential's cell as it was.", "In our tests the cohesive energies of 22 transition metals missed by 0.4 eV per atom on average, and a compound carries its elements' errors in proportion.", "The states at the Fermi level are averaged over about 0.1 eV.", "A label such as Sc1 counts that element's sites, in the structure's order.", "The formation energy is relative to hcp Sc (ferromagnetic in r²SCAN, unlike the real metal; the moments lower that metal by about 40 meV per Sc atom), fcc Ir and tetragonal In.", "Our list of phases has no other structure of this formula, so none was compared."], "values": {"formation_energy_eV_per_atom": -0.994, "energy_above_hull_meV_per_atom": 0, "cohesive_energy_eV_per_atom": 6.43, "band_gap_eV": 0.0, "states_at_fermi_level_per_eV_per_atom": 0.11, "unenhanced_sommerfeld_coefficient_mJ_per_K2_per_mol_of_atoms": 0.25, "density_g_per_cm3": 12.49, "volume_Å3_per_atom": 16.54, "magnetic_order": "none", "formation_energy_with_spin_orbit_eV_per_atom": -0.973, "band_gap_with_spin_orbit_eV": 0.0, "states_at_fermi_level_with_spin_orbit_per_eV_per_atom": 0.09, "dimensions_of_bonding": 3, "is_polar": false, "nearest_neighbours_Å": {"Sc–Ir": 2.75, "Ir–In": 2.81}, "neighbours": {"Sc1": "8 Ir (4 at 2.75 and 4 at 2.79 Å), 2 In at 3.21 Å and 4 Sc at 3.22 Å", "Sc2": "8 Ir (2 at 2.77 and 6 at 2.79 Å), 2 In at 3.17 Å and 4 Sc (2 at 3.21 and 2 at 3.23 Å)", "Sc3": "8 Ir (2 at 2.76 and 6 at 2.77 Å) and 6 Sc (2 at 3.21, 2 at 3.22 and 2 at 3.23 Å)", "Ir1": "6 Sc (2 at 2.75 and 4 at 2.77 Å), 2 In at 2.81 Å and 6 Ir (1 at 3.11, 4 at 3.23 and 1 at 3.31 Å)", "Ir2": "7 Sc (1 at 2.76, 2 at 2.77 and 4 at 2.79 Å), 1 In at 2.82 Å and 6 Ir (3 at 3.17, 2 at 3.23 and 1 at 3.26 Å)", "In": "8 Ir (4 at 2.81 and 4 at 2.82 Å) and 6 Sc (4 at 3.17 and 2 at 3.21 Å)"}, "lowest_mixture_of_other_formulas": [{"formula": "Sc4Ir5In", "space_group": "R-3m", "share_of_atoms": 0.833, "formation_energy_eV_per_atom": -0.968, "structure_is_from": "our own calculations"}, {"formula": "ScIr", "space_group": "Pm-3m", "share_of_atoms": 0.167, "formation_energy_eV_per_atom": -1.122, "structure_is_from": "the Materials Project"}], "energy_above_that_mixture_meV_per_atom": 0}, "structure": {"cell": {"a": 4.538, "b": 6.426, "c": 13.617}, "sites": [["Sc", "2a", 0, 0, 0], ["Sc", "4i", 0, 0, 0.3372], ["Sc", "4j", 0.5, 0, 0.1681], ["Ir", "4h", 0, 0.2578, 0.5], ["Ir", "8l", 0, 0.2465, 0.1687], ["In", "2d", 0.5, 0, 0.5]], "relaxed_in": "r²SCAN", "before_relaxation": {"source": "a guess, made by putting other elements into another crystal's structure, and relaxing or resizing it with learned potentials", "space_group": "Immm", "cell": {"a": 4.539, "b": 6.426, "c": 13.611}, "sites": [["Sc", "2a", 0, 0, 0], ["Sc", "4i", 0, 0, 0.3367], ["Sc", "4j", 0.5, 0, 0.1677], ["Ir", "4h", 0, 0.2561, 0.5], ["Ir", "8l", 0, 0.2473, 0.1684], ["In", "2d", 0.5, 0, 0.5]]}}, "notes_on_the_results": {"notes": ["The relaxed crystal is itself among the listed phases, one built by analogy with a form of Sc₅HfIr₆.", "No lower state came from starting with parallel spins.", "It has no gap, as the valence and conduction bands overlap, by at least 0.31 eV.", "With spin–orbit coupling it has no gap, as the valence and conduction bands overlap by at least 0.17 eV. Without it there is none, as they overlap by at least 0.31 eV. The two overlaps come from different k-points, so a change in them needn't all be the coupling's."]}, "run_times": {"relaxation_and_ground_state": ["The learned potential PET-MAD, first guess at the structure, which DFT may not use (12 atoms): 13 s on 4 vCPUs (AMD EPYC).", "Our DFT code, r²SCAN single point, 4 runs (12 atoms): from 12 s (160 k-points, light settings) to 25 s (160 k-points, spin-polarised, light settings) on 4 vCPUs (AMD EPYC), summing to 78 s.", "Our DFT code, r²SCAN single point (12 atoms, 480 k-points): 9 s on 16 vCPUs (AMD EPYC).", "Our DFT code, r²SCAN relaxation, 2 runs (12 atoms, 4 steps): 9 s (192 k-points) and 16 s (480 k-points) on 16 vCPUs (AMD EPYC).", "Our DFT code, r²SCAN single point with band energies, 4 runs (12 atoms, 240 k-points): from 10 s (bands at 47 k-points) to 33 s (bands at 598 k-points) on 16 vCPUs (AMD EPYC), summing to 74 s.", "Our DFT code, r²SCAN single point with density of states (12 atoms, 135 k-points, 1,080-point k-mesh for the density of states): 12 s on 16 vCPUs (AMD EPYC).", "Our DFT code, r²SCAN+SOC single point with density of states (12 atoms, 135 k-points, 1,080-point k-mesh for the density of states): 3.1 min on 16 vCPUs (AMD EPYC).", "Our DFT code, r²SCAN+SOC single point with band energies (12 atoms, 135 k-points, bands at 13 k-points): 17 s on 16 vCPUs (AMD EPYC).", "Together these used 92 vCPU-minutes."]}}